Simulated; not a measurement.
{"formula": "Ba2Zn2Bi3", "space_group": "Cmcm", "property": "relaxed structure and formation energy", "method": {"name": "r²SCAN+rVV10", "program": "our DFT code"}, "notes": ["The values with spin–orbit coupling rest on a further run, with no atom moved. All the others leave it out. In our tests on six compounds, our DFT code and VASP differed by 0.01 eV per atom on average in the coupling's effect on the formation energy.", "The hull is built from a list of measured and predicted phases of these elements, in the same method. Most of those were relaxed by a learned potential and then loosely by DFT, which in a few left the potential's cell as it was.", "Without spin–orbit coupling, which lowers free atoms of Tl, Pb, Bi and Po, the cohesive energy is too high.", "The states at the Fermi level are averaged over about 0.1 eV.", "A label such as Ba1 counts that element's sites, in the structure's order.", "The formation energy is relative to bcc Ba, hcp Zn and rhombohedral Bi.", "Our list of phases has no other structure of this formula, so none was compared."], "values": {"formation_energy_eV_per_atom": -0.63, "energy_above_hull_meV_per_atom": 70, "cohesive_energy_eV_per_atom": 2.84, "band_gap_eV": 0.0, "states_at_fermi_level_per_eV_per_atom": 0.22, "unenhanced_sommerfeld_coefficient_mJ_per_K2_per_mol_of_atoms": 0.52, "density_g_per_cm3": 7.83, "volume_Å3_per_atom": 31.29, "magnetic_order": "none", "formation_energy_with_spin_orbit_eV_per_atom": -0.617, "band_gap_with_spin_orbit_eV": 0.0, "states_at_fermi_level_with_spin_orbit_per_eV_per_atom": 0.27, "dimensions_of_bonding": 3, "is_polar": false, "nearest_neighbours_Å": {"Zn–Zn": 2.64, "Zn–Bi": 2.77, "Ba–Zn": 3.46, "Ba–Bi": 3.55}, "neighbours": {"Ba1": "9 Bi (4 at 3.55, 4 at 4.01 and 1 at 4.42 Å) and 3 Ba (2 at 3.78 and 1 at 4.47 Å)", "Ba2": "6 Zn (2 at 3.46 and 4 at 3.56 Å), 8 Bi (4 at 3.61, 2 at 3.77 and 2 at 3.82 Å) and 1 Ba at 4.47 Å", "Zn": "1 Zn at 2.64 Å, 4 Bi (1 at 2.77, 1 at 2.97 and 2 at 2.99 Å) and 3 Ba (1 at 3.46 and 2 at 3.56 Å)", "Bi1": "6 Zn (2 at 2.97 and 4 at 2.99 Å) and 5 Ba (2 at 3.77, 2 at 3.82 and 1 at 4.42 Å)", "Bi2": "1 Zn at 2.77 Å, 1 Bi at 3.14 Å (Zn–Bi–Bi 104°) and 6 Ba (2 at 3.55, 2 at 3.61 and 2 at 4.01 Å) [2 more Bi at 3.88 to 3.97 Å]"}, "lowest_mixture_of_other_formulas": [{"formula": "Ba2Bi3", "space_group": "Immm", "share_of_atoms": 0.494, "formation_energy_eV_per_atom": -0.952, "structure_is_from": "the Materials Project"}, {"formula": "BaZn13", "space_group": "Fm-3c", "share_of_atoms": 0.308, "formation_energy_eV_per_atom": -0.219, "structure_is_from": "the Materials Project"}, {"formula": "BaBi2", "space_group": "P2_1/m", "share_of_atoms": 0.198, "formation_energy_eV_per_atom": -0.817, "structure_is_by_analogy": true}], "energy_above_that_mixture_meV_per_atom": 70}, "structure": {"cell": {"a": 5.295, "b": 23.278, "c": 7.108}, "sites": [["Ba", "4c", 0, 0.0278, 0.25], ["Ba", "4c", 0, 0.836, 0.25], ["Zn", "8f", 0, 0.3015, 0.5647], ["Bi", "4c", 0, 0.2179, 0.25], ["Bi", "8f", 0, 0.4172, 0.029]], "relaxed_in": "r²SCAN+rVV10", "before_relaxation": {"source": "a calculated one from the Alexandria database", "space_group": "Cmcm", "cell": {"a": 5.384, "b": 23.333, "c": 7.291}, "sites": [["Ba", "4c", 0, 0.0308, 0.25], ["Ba", "4c", 0, 0.8367, 0.25], ["Zn", "8f", 0, 0.301, 0.5615], ["Bi", "4c", 0, 0.2146, 0.25], ["Bi", "8f", 0, 0.4188, 0.0287]]}}, "notes_on_the_results": {"notes": ["DFT reaches this structure both by itself and after a learned potential has taken the relaxation's first steps. No distortion of lower symmetry was looked for, except any that an order of spins or orbitals brings, so the crystal may be unstable against one.", "No moments survive from a start with parallel spins.", "Its electrons could fill whole bands, but these overlap the next by at least 1.98 eV."], "on_the_method": {"known_error": "On compounds with a large volume per atom in our tests, it missed measured formation enthalpies by 0.06 eV per atom and volumes by 1.7% on average. Its competing phases and elements may have used any of our builds. Put on one zero, their energies agreed within 0.13 meV per atom in nine of ten, but about one magnetic run in fifty ended in another state."}}, "run_times": {"relaxation_and_ground_state": ["The learned potential PET-MAD, first guess at the structure, which DFT may not use (14 atoms): 19 s on 4 vCPUs (AMD EPYC).", "Our DFT code, r²SCAN+rVV10 single point, 3 runs (14 atoms): from 13 s (80 k-points, light settings) to 42 s (20 k-points, spin-polarised) on 4 vCPUs, summing to 81 s.", "Our DFT code, r²SCAN+rVV10 single point, 2 runs (14 atoms): 10 s (80 k-points, spin-polarised, light settings) and 11 s (240 k-points) on 16 vCPUs (AMD EPYC).", "Our DFT code, r²SCAN+rVV10 relaxation, 3 runs (14 atoms): from 10 s (36 k-points, 5 steps) to 31 s (240 k-points, 6 steps) on 16 vCPUs (AMD EPYC), summing to 55 s.", "Our DFT code, r²SCAN+rVV10 single point with band energies (14 atoms, 144 k-points, bands at 123 k-points): 22 s on 16 vCPUs (AMD EPYC).", "Our DFT code, r²SCAN+rVV10 single point with density of states (14 atoms, 48 k-points, 384-point k-mesh for the density of states): 14 s on 16 vCPUs (AMD EPYC).", "Our DFT code, r²SCAN+rVV10+SOC single point with density of states (14 atoms, 48 k-points, 384-point k-mesh for the density of states): 51 s on 16 vCPUs (AMD EPYC).", "Together these used 50 vCPU-minutes."]}}